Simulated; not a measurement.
{"material": "amorphous SiO₂/largely crystalline HfO₂ with an oxide layer of 50% Ba and 50% Dy", "family": "dipole layers between amorphous silica and largely crystalline hafnia", "design": {"dopant": "Dy", "codopant": "Ba", "share": 50}, "added_cations_1e14_per_cm2": {"Ba": 3.63, "Dy": 3.63}, "method": "Learned potentials made this structure. NEP89 quenched the two films, and PET-MAD relaxed them, and then, with every mass set to 25 u, melted the middle of the stack at 5000 K, held it at 3200 K for 4.5 ps, cooled it to 1400 K in 9 ps and then to 100 K, and relaxed it. r²SCAN in our DFT code at 500 eV (PAW, Γ point, dipole correction) then relaxed it for up to 12 steps, towards 0.12 eV/Å. Atoms tagged 0 stayed where the potentials put them, and those tagged 2 moved as one body. The undoped stacks' and crystalline oxides' values were calculated beforehand in our DFT code, with the same PAW files. A threshold shift is the vacuum step of a blank, which is the same stack with a layer of HfO₂, less this stack's. The learned potential is poor for open 4f shells, so it melted Y in place of Dy, and only the DFT relaxation tells the two apart. There Dy is trivalent, with its 4f electrons held in the core, so their levels are left out of the gap.", "check_against_measurements": "This method missed its check: for six elements, differences between mean shifts were 0.32 V off, where 0.25 was allowed and predicting no change gives 0.44. That supports a large change's direction, and not its size. The other quantities are unchecked. No measured shift was compared for Ba. Measured with Dy alone, in other stacks: about −0.25 V from a 1 nm cap, of which an unknown share reached the interface (Van Elshocht et al., Journal of Vacuum Science and Technology B 27, 209, 2009).", "limits": "There is no silicon channel, gate metal or fixed charge, and the layer was put at the interface by hand. The potentials have no explicit long-range electrostatics. PET-MAD's energies favour large dipoles more than r²SCAN's do, so it probably exaggerates differences between layers. The slab's free faces can set its gap. The melt's height is fixed by an assumed volume for each oxide, which the added thickness mostly repeats.", "note": "This is one small glass. Its step scatters from glass to glass by 0.6 to 1.2 V, depending on the layer, so only the mean of many is a prediction. A state's shares are as our DFT code divides it among the atoms, and another division would give other shares.", "caution": "Some of these results are doubtful; see the notes after them.", "zero_of_the_shifts": "The blank only adds HfO₂ to HfO₂, which should shift nothing, yet its vacuum step lies 0.26 ± 0.05 V from that of the stack with no layer, for an unknown cause. So the zero of these shifts is unsure by about that much, and those from the blank were mostly more negative than the measured ones.", "threshold_shift_of_all_cells_V": {"mean": -0.98, "standard_error": 0.08, "cells": 128, "mean_from_the_stack_with_no_layer": -0.715}, "r2SCAN": {"vacuum_step_hafnia_less_silica_eV": -0.927, "slab_gap_eV": 4.304, "highest_filled_state_shares": {"O": 0.96, "Si": 0.01, "Hf": 0.01, "Ba": 0.01, "Dy": 0.01}, "lowest_empty_state_shares": {"O": 0.51, "Si": 0.04, "Hf": 0.08, "Ba": 0.3, "Dy": 0.07}, "threshold_shift_V": -0.914, "largest_force_left_eV_per_angstrom": 0.053, "dopants": {"Ba": {"effective_coordination_number": 5.21, "oxygen_bond_angstrom": 2.692, "share_of_its_oxygens_on_Si": 0.5, "share_of_its_oxygens_on_Hf": 0.6}, "Dy": {"effective_coordination_number": 4.52, "oxygen_bond_angstrom": 2.234, "share_of_its_oxygens_on_Si": 0.74, "share_of_its_oxygens_on_Hf": 0.37}}, "Si_O_Si_bridges": 39, "oxygens_on_one_Si": 18, "O_O_bonds": 0}, "structure_from_the_learned_potentials": {"cell_angstrom": [10.5, 10.5, 30.0], "elements": "O Si O Si O O Si Si O Si O Si O O O O Si O O O O Si Si O O O Si O O O O O Si O O O O Si O O O O Si O O Si Si Si O O O Si O O Si O O O O O O Si Si O O O O O Si Si Si Si O Hf O O Hf O O O Hf Hf O O O Hf O Hf O Hf O O Hf O O O O Hf O O O O O Hf Hf O O Hf Hf O O Hf Hf O Hf O O Hf O O O O O O O O Hf O Hf O Hf O O O O O O Hf O O O Hf Hf Hf Ba O Ba Ba O Dy O O Dy Ba O O O O Dy O Dy O", "tags": "001110000111110001010111100110010101011101101011111100110110000000000011112222222112121111212222121111112121222222222121111222211122121211112111111111111111111111", "positions_angstrom": [[10.264, 2.8, 5.62], [2.263, 7.018, 7.164], [6.672, 3.32, 14.995], [0.416, 3.499, 16.065], [3.945, 10.118, 17.115], [3.798, 2.827, 8.409], [10.419, 5.594, 7.66], [8.931, 3.667, 6.128], [3.517, 6.931, 6.161], [5.854, 2.03, 14.308], [4.12, 0.789, 10.15], [4.377, 2.386, 9.867], [9.386, 3.208, 15.539], [4.374, 8.688, 10.176], [2.628, 7.058, 8.744], [5.298, 7.05, 7.985], [6.586, 6.3, 8.577], [0.606, 3.014, 17.625], [7.691, 7.498, 8.642], [8.813, 6.414, 10.723], [1.378, 5.684, 6.981], [4.534, 9.999, 15.58], [7.939, 3.832, 15.966], [10.075, 2.41, 12.548], [0.595, 0.481, 11.054], [4.754, 1.205, 6.468], [3.985, 2.627, 6.805], [6.496, 10.313, 10.977], [2.154, 1.942, 12.75], [5.816, 10.239, 8.438], [1.142, 0.468, 6.25], [9.336, 4.809, 19.151], [9.658, 3.0, 8.69], [9.11, 2.597, 10.102], [2.437, 2.69, 6.256], [3.082, 4.594, 13.111], [10.167, 6.987, 8.436], [7.35, 5.843, 11.353], [5.929, 2.685, 10.062], [7.529, 3.401, 17.44], [7.506, 3.908, 5.342], [1.747, 8.595, 10.752], [5.239, 10.092, 9.993], [3.308, 9.922, 7.56], [0.354, 0.028, 13.575], [5.055, 7.336, 6.398], [0.643, 9.641, 10.176], [9.077, 7.51, 9.508], [6.355, 5.753, 10.073], [1.615, 2.677, 15.402], [9.648, 8.881, 10.167], [2.323, 5.998, 12.618], [1.452, 8.335, 6.656], [1.031, 9.946, 8.656], [3.042, 7.738, 10.206], [3.511, 3.215, 10.969], [5.306, 8.948, 6.174], [3.224, 6.59, 11.354], [6.802, 6.816, 12.486], [5.923, 6.235, 5.532], [10.247, 4.506, 8.842], [1.723, 9.815, 7.235], [6.281, 4.722, 6.103], [6.855, 5.044, 7.593], [4.933, 3.802, 6.175], [8.547, 2.899, 7.511], [9.44, 5.187, 6.438], [0.447, 2.175, 8.105], [0.943, 2.064, 6.535], [4.836, 10.209, 7.132], [3.303, 3.054, 12.564], [0.668, 1.224, 12.554], [0.642, 5.237, 21.022], [0.584, 8.795, 18.548], [0.572, 6.346, 24.594], [0.567, 8.788, 24.656], [9.322, 2.4, 24.233], [2.318, 6.396, 22.636], [4.068, 6.345, 24.593], [2.319, 1.148, 22.652], [2.318, 7.642, 24.225], [7.376, 3.937, 19.333], [0.574, 5.16, 16.069], [9.319, 9.12, 22.843], [7.55, 5.166, 21.001], [5.821, 2.4, 24.234], [4.01, 0.228, 20.872], [6.057, 1.09, 20.528], [7.588, 7.603, 20.198], [2.339, 6.715, 20.522], [5.816, 6.4, 22.635], [7.912, 2.157, 20.077], [0.571, 4.983, 23.118], [2.319, 3.866, 22.836], [7.57, 8.788, 24.658], [0.57, 3.545, 24.652], [9.629, 10.207, 18.771], [9.319, 7.644, 24.226], [8.051, 5.47, 15.821], [2.473, 7.926, 18.799], [7.614, 10.355, 21.062], [5.516, 2.891, 19.839], [2.668, 2.678, 19.425], [9.221, 6.497, 20.395], [4.069, 10.235, 23.134], [0.594, 10.317, 21.072], [9.322, 6.396, 22.639], [0.698, 3.934, 19.417], [7.571, 10.236, 23.136], [5.821, 3.871, 22.839], [7.571, 1.103, 24.611], [2.32, 2.398, 24.234], [0.569, 10.235, 23.135], [9.323, 3.866, 22.834], [7.573, 4.982, 23.115], [0.573, 1.101, 24.61], [4.068, 8.786, 24.654], [9.348, 0.753, 20.456], [4.071, 1.1, 24.609], [5.746, 0.002, 18.982], [4.018, 5.319, 20.916], [2.265, 5.288, 18.984], [2.072, 0.0, 18.84], [5.821, 9.124, 22.846], [7.573, 3.545, 24.649], [5.82, 1.152, 22.652], [5.819, 7.642, 24.225], [9.476, 7.38, 18.114], [5.745, 6.787, 20.38], [4.731, 2.755, 13.338], [4.069, 4.982, 23.117], [2.318, 9.121, 22.843], [0.316, 2.276, 20.437], [9.32, 1.147, 22.653], [0.43, 7.676, 20.285], [7.568, 6.348, 24.589], [3.222, 9.706, 14.706], [2.099, 1.085, 20.539], [3.881, 3.745, 17.209], [4.032, 7.933, 20.805], [4.069, 3.543, 24.65], [9.738, 6.67, 16.233], [4.031, 9.333, 19.102], [4.108, 4.14, 19.137], [2.968, 6.467, 16.705], [0.938, 8.152, 16.608], [7.645, 9.167, 13.307], [5.512, 5.596, 14.14], [5.831, 5.295, 18.94], [7.37, 1.922, 11.319], [5.016, 1.135, 15.384], [0.847, 5.636, 12.16], [9.935, 4.25, 11.494], [7.336, 9.002, 17.76], [6.905, 1.243, 13.408], [9.542, 7.905, 14.772], [7.752, 4.376, 11.93], [2.428, 6.966, 13.911], [1.266, 8.824, 14.468], [5.264, 7.827, 18.61], [2.79, 1.876, 17.037], [5.807, 9.026, 15.357]]}, "structure_after_r2SCAN": {"cell_angstrom": [10.5, 10.5, 30.0], "elements": "O Si O Si O O Si Si O Si O Si O O O O Si O O O O Si Si O O O Si O O O O O Si O O O O Si O O O O Si O O Si Si Si O O O Si O O Si O O O O O O Si Si O O O O O Si Si Si Si O Hf O O Hf O O O Hf Hf O O O Hf O Hf O Hf O O Hf O O O O Hf O O O O O Hf Hf O O Hf Hf O O Hf Hf O Hf O O Hf O O O O O O O O Hf O Hf O Hf O O O O O O Hf O O O Hf Hf Hf Ba O Ba Ba O Dy O O Dy Ba O O O O Dy O Dy O", "tags": "001110000111110001010111100110010101011101101011111100110110000000000011112222222112121111212222121111112121222222222121111222211122121211112111111111111111111111", "positions_angstrom": [[10.264, 2.8, 5.62], [2.263, 7.018, 7.164], [6.472, 3.303, 14.929], [0.211, 3.419, 15.926], [3.731, 10.07, 17.016], [3.798, 2.827, 8.409], [10.419, 5.594, 7.66], [8.931, 3.667, 6.128], [3.517, 6.931, 6.161], [5.693, 1.996, 14.25], [4.094, 0.775, 10.132], [4.331, 2.378, 9.875], [9.18, 3.126, 15.408], [4.37, 8.681, 10.171], [2.628, 7.058, 8.744], [5.298, 7.05, 7.985], [6.586, 6.3, 8.577], [0.396, 2.935, 17.486], [7.691, 7.498, 8.642], [8.778, 6.409, 10.723], [1.378, 5.684, 6.981], [4.335, 9.969, 15.49], [7.758, 3.771, 15.882], [9.967, 2.375, 12.537], [0.531, 0.466, 11.036], [4.754, 1.205, 6.468], [3.985, 2.627, 6.805], [6.478, 10.321, 10.963], [2.05, 1.895, 12.709], [5.816, 10.239, 8.438], [1.142, 0.468, 6.25], [9.098, 4.683, 19.046], [9.658, 3.0, 8.69], [9.08, 2.603, 10.09], [2.437, 2.69, 6.256], [2.949, 4.552, 13.061], [10.167, 6.987, 8.436], [7.313, 5.849, 11.348], [5.868, 2.696, 10.143], [7.364, 3.278, 17.34], [7.506, 3.908, 5.342], [1.744, 8.597, 10.755], [5.22, 10.089, 9.982], [3.308, 9.922, 7.56], [0.204, -0.013, 13.542], [5.055, 7.336, 6.398], [0.628, 9.627, 10.169], [9.072, 7.497, 9.509], [6.333, 5.744, 10.062], [1.401, 2.58, 15.271], [9.641, 8.866, 10.162], [2.254, 5.979, 12.552], [1.452, 8.335, 6.656], [1.031, 9.946, 8.656], [3.036, 7.736, 10.203], [3.382, 3.187, 10.92], [5.306, 8.948, 6.174], [3.222, 6.58, 11.344], [6.729, 6.818, 12.461], [5.923, 6.235, 5.532], [10.247, 4.506, 8.842], [1.723, 9.815, 7.235], [6.281, 4.722, 6.103], [6.855, 5.044, 7.593], [4.933, 3.802, 6.175], [8.547, 2.899, 7.511], [9.44, 5.187, 6.438], [0.447, 2.175, 8.105], [0.943, 2.064, 6.535], [4.836, 10.209, 7.132], [3.176, 3.018, 12.51], [0.56, 1.189, 12.542], [0.401, 5.109, 20.902], [0.351, 8.686, 18.456], [0.32, 6.219, 24.47], [0.315, 8.661, 24.531], [9.069, 2.273, 24.108], [2.065, 6.268, 22.511], [3.815, 6.218, 24.468], [2.066, 1.02, 22.527], [2.066, 7.514, 24.1], [7.124, 3.808, 19.222], [0.377, 5.074, 15.91], [9.066, 8.993, 22.718], [7.297, 5.045, 20.873], [5.568, 2.273, 24.109], [3.756, 0.1, 20.744], [5.815, 0.965, 20.413], [7.344, 7.472, 20.066], [2.095, 6.595, 20.406], [5.563, 6.272, 22.51], [7.655, 2.025, 19.951], [0.319, 4.855, 22.993], [2.066, 3.738, 22.712], [7.317, 8.661, 24.533], [0.317, 3.417, 24.527], [9.382, 10.092, 18.653], [9.066, 7.516, 24.101], [7.874, 5.404, 15.752], [2.233, 7.813, 18.692], [7.37, 10.228, 20.943], [5.272, 2.761, 19.713], [2.425, 2.553, 19.306], [8.981, 6.37, 20.273], [3.817, 10.107, 23.009], [0.343, 10.19, 20.943], [9.069, 6.268, 22.514], [0.455, 3.816, 19.304], [7.318, 10.109, 23.011], [5.568, 3.743, 22.714], [7.318, 0.975, 24.486], [2.067, 2.27, 24.109], [0.317, 10.107, 23.01], [9.07, 3.739, 22.71], [7.32, 4.855, 22.99], [0.32, 0.974, 24.486], [3.815, 8.659, 24.529], [9.094, 0.633, 20.338], [3.818, 0.973, 24.484], [5.525, -0.147, 18.885], [3.774, 5.191, 20.796], [2.022, 5.173, 18.869], [1.822, -0.122, 18.715], [5.568, 8.997, 22.722], [7.32, 3.418, 24.524], [5.567, 1.024, 22.527], [5.566, 7.515, 24.1], [9.269, 7.271, 17.999], [5.501, 6.655, 20.252], [4.609, 2.722, 13.252], [3.816, 4.854, 22.992], [2.066, 8.993, 22.718], [0.068, 2.146, 20.298], [9.068, 1.02, 22.528], [0.188, 7.552, 20.182], [7.315, 6.22, 24.464], [3.026, 9.693, 14.604], [1.842, 0.955, 20.412], [3.631, 3.645, 17.1], [3.8, 7.81, 20.691], [3.816, 3.416, 24.525], [9.574, 6.605, 16.112], [3.794, 9.223, 18.989], [3.862, 4.012, 19.031], [2.787, 6.343, 16.611], [0.735, 8.054, 16.494], [7.507, 9.161, 13.3], [5.398, 5.582, 14.064], [5.582, 5.166, 18.805], [7.346, 1.904, 11.338], [4.831, 1.096, 15.298], [0.792, 5.673, 12.027], [9.865, 4.23, 11.508], [7.116, 8.885, 17.656], [6.794, 1.228, 13.397], [9.37, 7.815, 14.637], [7.704, 4.386, 11.94], [2.34, 6.916, 13.866], [1.108, 8.741, 14.37], [5.002, 7.692, 18.475], [2.539, 1.789, 16.94], [5.611, 8.996, 15.277]]}, "notes_on_the_results": {"known_limit": "Where our DFT code holds a lanthanide's 4f shell in the core, it uses pslibrary's PAW files with an added f projector. That projector was set by agreement with VASP, so a repeat in VASP isn't wholly independent. "}, "run_times": ["melt and quench of 2 cells with the learned potential PET-MAD, 64 runs (162 atoms): 2,044 to 5,319 s each on 4 vCPUs (AMD EPYC, Intel Xeon).", "r²SCAN relaxation in our DFT code, 128 runs (162 atoms): 120 to 1,355 s each on 16 vCPUs (AMD EPYC, Intel Xeon).", "HSE06 single point in our DFT code, 4 runs (162 atoms): 487 to 841 s each on 16 vCPUs (AMD EPYC)."]}